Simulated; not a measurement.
{"formula": "Ba2PaN3", "space_group": "C2/m", "property": "orbital make-up of the electronic states", "method": {"name": "r²SCAN, with Löwdin's projections of the states", "program": "our DFT code", "known_error": "In our tests on 61 crystals, our DFT code and VASP agreed within 0.05 eV on a centre and 1 point on a share nine times in ten, but another choice of orbitals often changes a share by 10 to 60% of itself, and typically moves a centre by 0.1 eV, or by 0.3 for an early metal's d and 0.7 for a metal's p."}, "notes": ["Our DFT code projects the states on free atoms' orbitals, made orthogonal by Löwdin's method, and our own script averages over energy, so counts and shares are approximate.", "A shell's centre is the mean energy of the middle 80% of its filled states, over all its element's atoms, and its marks are the means around their 10% and 90% points. Its count includes its share of the bonds, so a formally empty shell has one too.", "What a shell has below the lowest energy that is counted, as in the 2s bands of N, O and F, is left out, so its count can be short.", "Energies are from the valence-band top, and states are counted down to −12 eV, or −17 for Ba 5p. A shell may have gaps between its marks, so its centre is a mean and needn't be a level. Weight in a distant band can pull a mark far out, and the centre too.", "In reality the 5f states of Pa are much changed by spin–orbit coupling and by correlation, which are left out, so their figures are only a rough guide.", "The shares of the highest filled and the lowest empty state are means over any states that are degenerate with them. Those within 0.3 eV can differ, since a flatter band nearby can outweigh that state.", "The rest of the states lies in shells that aren't named, such as most elements' outer s, or in no orbital, as between the atoms. Most metals' empty p shells aren't projected on, so their neighbours' counts and shares take in part of that weight.", "The empty d shell of Ba is projected on for the shares, and not for the counts.", "The d shells of Ba and Pa are wide enough to take in part of the neighbours' states, so their weight in the filled states can be too high.", "These states are calculated without spin–orbit coupling, which would split Ba 5p.", "The remaining notes are on the crystal's structure and ground state.", "Few compounds of Pa have been made, so a missing competing phase is likelier than usual.", "With spin–orbit coupling a gap in r²SCAN is usually too narrow, so it needn't be nearer the real one than the gap without."], "structure": {"cell": {"a": 6.509, "b": 11.19, "c": 6.754, "beta": 108.32}, "sites": [["Ba", "2a", 0, 0, 0], ["Ba", "2d", 0, 0.5, 0.5], ["Ba", "4g", 0, 0.3378, 0], ["Pa", "4h", 0, 0.1659, 0.5], ["N", "4i", 0.1728, 0, 0.6891], ["N", "8j", 0.2359, 0.1949, 0.3002]], "relaxed_in": "r²SCAN", "starting_structure": "a calculated one from the Alexandria database"}, "values": {"filled_shells": {"Ba 5p": {"electrons_per_atom": 5.9, "centre_eV": -12.66, "lower_mark_eV": -13.9, "upper_mark_eV": -10.9}, "Pa 6d": {"electrons_per_atom": 2.2, "centre_eV": -2.41, "lower_mark_eV": -7.9, "upper_mark_eV": -1.0}, "Pa 5f": {"electrons_per_atom": 1.5, "centre_eV": -1.13, "lower_mark_eV": -3.9, "upper_mark_eV": -0.4}, "N 2p": {"electrons_per_atom": 4.2, "centre_eV": -1.48, "lower_mark_eV": -2.6, "upper_mark_eV": -0.4}}, "shares_within_0.3_eV_of_the_valence_band_top_percent": {"N 2p": 75, "Pa 5f": 7, "Ba 5d": 6, "Pa 6d": 3, "the rest": 10}, "shares_within_0.3_eV_of_the_conduction_band_bottom_percent": {"Ba 5d": 78, "Pa 5f": 6, "N 2p": 4, "Pa 6d": 4, "the rest": 7}, "shares_of_the_highest_filled_state_percent": {"N 2p": 82, "Ba 5d": 3, "Pa 5f": 2, "Pa 6d": 1, "the rest": 12}, "shares_of_the_lowest_empty_state_percent": {"Ba 5d": 79, "Pa 5f": 6, "N 2p": 5, "Pa 6d": 4, "the rest": 6}}, "ground_state": {"method": "r²SCAN", "program": "our DFT code", "energy_above_hull_meV_per_atom": 0, "magnetic_order": "none"}, "notes_on_the_results": {"notes": ["The highest energy at which Ba 5p holds most of the states is −11.82 eV, with no empty range between that and the next filled states.", "The remaining notes are on the crystal's structure and ground state.", "At its size, the gap in r²SCAN is typically 20 to 40% too narrow, by our tests, and can be under half the real one."]}, "run_times": {"this_property": ["Our DFT code, r²SCAN single point with density of states, 2 runs (12 atoms, 180 k-points, 900-point k-mesh for the density of states): 18 to 41 s each on 16 vCPUs.", "Of these, the runs added for the analysis of the shells (methods run: r²SCAN) used 11 vCPU-minutes.", "Of these, the runs added for the analysis of the band edges (methods run: r²SCAN) used 4.8 vCPU-minutes.", "A calculation may also rest on runs that weren't added for it."]}}